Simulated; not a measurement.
{"material": "amorphous SiO₂/largely crystalline HfO₂ with an oxide layer of 75% Be and 25% In", "family": "dipole layers between amorphous silica and largely crystalline hafnia", "design": {"dopant": "In", "codopant": "Be", "share": 75}, "added_cations_1e14_per_cm2": {"Be": 5.44, "In": 1.81}, "method": "Learned potentials made this structure. NEP89 quenched the two films, and PET-MAD relaxed them, and then, with every mass set to 25 u, melted the middle of the stack at 5000 K, held it at 3200 K for 4.5 ps, cooled it to 1400 K in 9 ps and then to 100 K, and relaxed it. r²SCAN at 500 eV (PAW, Γ point, dipole correction) then relaxed it for up to 12 steps, towards 0.12 eV/Å. Atoms tagged 0 stayed where the potentials put them, and those tagged 2 moved as one body. The undoped stacks' and crystalline oxides' values were calculated beforehand in the DFT code, with the same PAW files. A threshold shift is the vacuum step of a blank, which is the same stack with a layer of HfO₂, less this stack's.", "check_against_measurements": "This method missed its check: for six elements, differences between mean shifts were 0.32 V off, where 0.25 was allowed and predicting no change gives 0.44. That supports a large change's direction, and not its size. The other quantities are unchecked. No measured shift was compared for Be. No measured shift was compared for In.", "limits": "There is no silicon channel, gate metal or fixed charge, and the layer was put at the interface by hand. The potentials have no explicit long-range electrostatics. PET-MAD's energies favour large dipoles more than r²SCAN's do, so it probably exaggerates differences between layers. The slab's free faces can set its gap. The melt's height is fixed by an assumed volume for each oxide, which the added thickness mostly repeats.", "note": "This is one small glass. Its step scatters from glass to glass by 0.6 to 1.2 V, depending on the layer, so only the mean of many is a prediction. A state's shares are as the DFT code divides it among the atoms, and another division would give other shares.", "zero_of_the_shifts": "The blank only adds HfO₂ to HfO₂, which should shift nothing, yet its vacuum step lies 0.26 ± 0.05 V from that of the stack with no layer, for an unknown cause. So the zero of these shifts is unsure by about that much, and those from the blank were mostly more negative than the measured ones.", "threshold_shift_of_all_cells_V": {"mean": 0.143, "standard_error": 0.076, "cells": 128, "mean_from_the_stack_with_no_layer": 0.407}, "r2SCAN": {"vacuum_step_hafnia_less_silica_eV": -3.644, "slab_gap_eV": 2.218, "highest_filled_state_shares": {"Si": 0.04, "O": 0.94, "Hf": 0.0, "In": 0.0, "Be": 0.02}, "lowest_empty_state_shares": {"Si": 0.0, "O": 0.41, "Hf": 0.59, "In": 0.0, "Be": 0.0}, "threshold_shift_V": 1.86, "largest_force_left_eV_per_angstrom": 0.084, "dopants": {"Be": {"effective_coordination_number": 3.27, "oxygen_bond_angstrom": 1.59, "share_of_its_oxygens_on_Si": 0.53, "share_of_its_oxygens_on_Hf": 0.58}, "In": {"effective_coordination_number": 4.22, "oxygen_bond_angstrom": 2.079, "share_of_its_oxygens_on_Si": 0.56, "share_of_its_oxygens_on_Hf": 0.78}}, "Si_O_Si_bridges": 39, "oxygens_on_one_Si": 18, "O_O_bonds": 0}, "structure_from_the_learned_potentials": {"cell_angstrom": [10.5, 10.5, 28.0], "elements": "Si Si Si O O Si O Si O O O O O Si O Si O Si O O O Si O O Si O O O O O Si Si Si O Si Si O Si O O O O Si O Si O O O O O Si Si O O O Si Si O O O Si O O Si O O O O O O O O O O Hf O Hf Hf Hf O O Hf O O O O O O Hf Hf O Hf Hf O O Hf Hf O O Hf Hf Hf O O O Hf O Hf O Hf Hf O O O O O Hf O O Hf O O O O O O O O O O Hf O O O O O Hf O O Hf O O O Hf In O Be Be O O O O Be In Be O Be O O O Be", "tags": "01111111100001010101110111110010001100111110011111000000000100001001011121112222112112211221212212122121211122121112112211112121121122212122222111111111111111111", "positions_angstrom": [[6.223, 4.49, 6.501], [5.289, 4.303, 9.387], [8.968, 2.053, 10.787], [4.122, 3.387, 10.26], [7.156, 5.036, 12.76], [9.892, 6.336, 10.463], [0.298, 5.25, 9.582], [8.718, 4.633, 12.732], [9.656, 5.602, 11.879], [4.187, 0.811, 5.85], [7.568, 8.087, 5.952], [6.368, 3.982, 8.028], [7.666, 4.291, 5.753], [5.529, 10.277, 15.577], [9.73, 7.758, 7.433], [1.074, 0.701, 11.66], [4.166, 2.169, 8.044], [3.413, 6.03, 13.789], [9.373, 4.705, 7.687], [8.549, 3.149, 11.948], [0.988, 0.818, 13.29], [0.133, 0.04, 14.428], [4.89, 8.663, 6.305], [0.874, 7.884, 18.719], [5.241, 1.925, 13.538], [4.441, 5.609, 9.053], [5.747, 6.941, 10.811], [9.283, 9.807, 13.914], [3.679, 10.112, 8.144], [10.27, 10.38, 7.16], [7.298, 10.374, 9.429], [9.988, 9.17, 8.174], [6.169, 7.696, 6.761], [6.127, 0.39, 8.325], [6.917, 7.67, 9.94], [3.596, 2.134, 11.103], [9.416, 6.224, 5.403], [9.2, 7.764, 5.898], [9.554, 2.996, 9.671], [1.978, 1.903, 11.028], [0.369, 7.569, 10.743], [10.044, 0.939, 11.195], [1.616, 8.484, 10.204], [8.571, 9.499, 8.851], [10.389, 3.931, 8.7], [6.81, 9.229, 10.476], [7.704, 1.24, 10.206], [3.775, 2.04, 12.754], [8.387, 6.896, 10.019], [6.947, 9.741, 16.197], [9.216, 4.729, 6.057], [3.746, 9.859, 6.524], [6.428, 7.874, 8.384], [5.076, 3.48, 5.895], [2.205, 9.547, 5.983], [0.645, 10.102, 5.827], [0.906, 2.618, 6.158], [0.977, 9.071, 8.794], [0.717, 1.18, 5.355], [6.304, 4.433, 10.652], [3.995, 2.358, 6.424], [5.842, 6.102, 6.462], [2.51, 2.918, 6.032], [4.596, 0.791, 8.806], [4.354, 0.861, 10.39], [0.59, 2.769, 7.778], [10.373, 3.712, 5.481], [1.657, 9.776, 11.219], [10.183, 8.895, 5.132], [3.003, 7.726, 10.108], [6.267, 2.384, 12.48], [2.552, 7.415, 13.696], [9.806, 4.582, 21.046], [7.052, 2.193, 18.28], [8.258, 1.012, 17.109], [1.016, 3.364, 16.116], [1.057, 0.446, 21.339], [6.306, 8.355, 22.436], [2.802, 3.108, 22.438], [6.306, 9.829, 21.046], [4.686, 2.566, 18.891], [9.787, 9.024, 18.995], [6.305, 1.856, 20.853], [0.95, 10.434, 19.291], [3.67, 4.084, 17.034], [4.554, 1.812, 22.811], [1.056, 1.817, 22.811], [6.043, 7.302, 17.716], [5.714, 2.838, 16.777], [9.805, 3.11, 22.438], [2.807, 9.832, 21.052], [0.224, 5.015, 15.484], [6.302, 3.107, 22.438], [9.676, 2.089, 17.977], [1.056, 7.065, 22.812], [9.809, 8.359, 22.44], [6.463, 8.683, 19.11], [2.806, 1.859, 20.853], [4.908, 2.91, 14.831], [4.555, 0.445, 21.338], [4.553, 5.693, 21.331], [7.848, 6.016, 17.525], [6.309, 7.105, 20.849], [4.314, 5.437, 19.237], [8.051, 1.812, 22.809], [2.48, 8.086, 15.541], [8.658, 6.772, 15.861], [2.618, 9.01, 18.96], [8.056, 7.062, 22.805], [1.055, 5.698, 21.335], [10.049, 3.911, 18.825], [1.052, 4.259, 22.864], [1.434, 2.725, 18.649], [10.162, 1.068, 15.633], [9.526, 9.74, 17.194], [4.554, 4.253, 22.859], [1.014, 1.332, 17.176], [3.075, 7.408, 17.701], [9.812, 1.861, 20.854], [2.806, 8.357, 22.438], [2.429, 10.126, 17.379], [4.949, 0.846, 16.698], [9.546, 4.801, 17.145], [8.28, 7.695, 18.708], [8.054, 4.254, 22.86], [4.049, 6.365, 15.329], [9.808, 9.831, 21.051], [1.172, 5.292, 19.047], [1.179, 6.606, 16.349], [6.305, 4.579, 21.046], [4.553, 5.998, 17.241], [6.292, 4.818, 16.97], [4.557, 7.06, 22.805], [2.804, 7.108, 20.851], [9.816, 7.111, 20.852], [4.616, 9.493, 19.247], [8.054, 5.694, 21.334], [2.539, 1.355, 15.812], [2.802, 4.581, 21.049], [8.055, 0.443, 21.338], [4.558, 9.502, 22.863], [8.054, 9.503, 22.864], [1.058, 9.507, 22.868], [3.109, 3.744, 18.968], [8.709, 8.689, 15.456], [2.2, 4.904, 14.115], [6.08, 2.308, 19.388], [3.466, 0.264, 16.405], [4.172, 9.345, 15.612], [8.292, 5.034, 19.273], [7.266, 2.064, 15.812], [7.884, 10.248, 19.19], [6.827, 3.619, 11.87], [2.816, 3.16, 14.955], [5.85, 5.668, 11.85], [1.059, 9.367, 15.099], [1.438, 6.62, 17.961], [4.481, 5.606, 12.71], [9.449, 4.443, 14.131], [5.58, 0.425, 14.104], [4.217, 6.814, 9.974]]}, "structure_after_r2SCAN": {"cell_angstrom": [10.5, 10.5, 28.0], "elements": "Si Si Si O O Si O Si O O O O O Si O Si O Si O O O Si O O Si O O O O O Si Si Si O Si Si O Si O O O O Si O Si O O O O O Si Si O O O Si Si O O O Si O O Si O O O O O O O O O O Hf O Hf Hf Hf O O Hf O O O O O O Hf Hf O Hf Hf O O Hf Hf O O Hf Hf Hf O O O Hf O Hf O Hf Hf O O O O O Hf O O Hf O O O O O O O O O O Hf O O O O O Hf O O Hf O O O Hf In O Be Be O O O O Be In Be O Be O O O Be", "tags": "01111111100001010101110111110010001100111110011111000000000100001001011121112222112112211221212212122121211122121112112211112121121122212122222111111111111111111", "positions_angstrom": [[6.223, 4.49, 6.501], [5.375, 4.3, 9.394], [9.047, 2.006, 10.778], [4.263, 3.352, 10.297], [7.288, 4.949, 12.798], [9.931, 6.346, 10.471], [0.305, 5.241, 9.593], [8.857, 4.566, 12.737], [9.714, 5.621, 11.903], [4.187, 0.811, 5.85], [7.568, 8.087, 5.952], [6.368, 3.982, 8.028], [7.666, 4.291, 5.753], [5.807, 10.068, 15.403], [9.73, 7.758, 7.433], [1.187, 0.679, 11.624], [4.166, 2.169, 8.044], [3.61, 5.824, 13.734], [9.373, 4.705, 7.687], [8.669, 3.098, 11.955], [1.189, 0.728, 13.266], [0.4, -0.185, 14.345], [4.89, 8.663, 6.305], [1.213, 7.603, 18.655], [5.475, 1.778, 13.443], [4.488, 5.582, 9.097], [5.814, 6.931, 10.827], [9.588, 9.548, 13.792], [3.679, 10.112, 8.144], [10.27, 10.38, 7.16], [7.303, 10.374, 9.416], [9.988, 9.17, 8.174], [6.169, 7.696, 6.761], [6.127, 0.39, 8.325], [6.953, 7.687, 9.93], [3.699, 2.107, 11.105], [9.416, 6.224, 5.403], [9.2, 7.764, 5.898], [9.583, 2.977, 9.67], [2.078, 1.93, 11.072], [0.435, 7.56, 10.76], [10.15, 0.924, 11.212], [1.666, 8.464, 10.164], [8.571, 9.499, 8.851], [10.389, 3.931, 8.7], [6.814, 9.239, 10.478], [7.778, 1.208, 10.205], [3.931, 1.93, 12.768], [8.43, 6.927, 10.041], [7.242, 9.536, 15.976], [9.216, 4.729, 6.057], [3.746, 9.859, 6.524], [6.428, 7.874, 8.384], [5.076, 3.48, 5.895], [2.205, 9.547, 5.983], [0.645, 10.102, 5.827], [0.906, 2.618, 6.158], [0.977, 9.071, 8.794], [0.717, 1.18, 5.355], [6.44, 4.438, 10.629], [3.995, 2.358, 6.424], [5.842, 6.102, 6.462], [2.51, 2.918, 6.032], [4.596, 0.791, 8.806], [4.392, 0.817, 10.397], [0.59, 2.769, 7.778], [10.373, 3.712, 5.481], [1.766, 9.767, 11.167], [10.183, 8.895, 5.132], [3.055, 7.71, 10.066], [6.386, 2.3, 12.319], [2.742, 7.202, 13.658], [10.145, 4.187, 20.97], [7.331, 1.791, 18.154], [8.577, 0.773, 16.9], [1.31, 3.084, 15.991], [1.396, 0.052, 21.263], [6.645, 7.961, 22.36], [3.141, 2.714, 22.362], [6.645, 9.434, 20.971], [5.02, 2.314, 18.837], [10.11, 8.752, 18.858], [6.645, 1.462, 20.778], [1.266, 10.116, 19.22], [3.984, 3.846, 16.947], [4.893, 1.418, 22.735], [1.395, 1.422, 22.735], [6.376, 7.047, 17.615], [6.014, 2.593, 16.685], [10.145, 2.716, 22.363], [3.146, 9.437, 20.977], [0.533, 4.777, 15.394], [6.642, 2.713, 22.362], [9.974, 1.824, 17.874], [1.395, 6.67, 22.736], [10.148, 7.965, 22.364], [6.802, 8.364, 19.047], [3.145, 1.465, 20.777], [5.17, 2.717, 14.77], [4.895, 0.051, 21.262], [4.893, 5.299, 21.256], [8.182, 5.736, 17.457], [6.648, 6.711, 20.773], [4.648, 5.162, 19.153], [8.391, 1.418, 22.734], [2.754, 7.871, 15.487], [8.978, 6.506, 15.796], [2.952, 8.761, 18.853], [8.396, 6.668, 22.729], [1.394, 5.304, 21.26], [10.375, 3.614, 18.732], [1.391, 3.865, 22.789], [1.763, 2.433, 18.566], [10.402, 0.813, 15.571], [9.752, 9.404, 17.064], [4.893, 3.859, 22.784], [1.337, 1.13, 17.044], [3.425, 7.178, 17.613], [10.151, 1.467, 20.779], [3.146, 7.963, 22.362], [2.764, 9.904, 17.298], [5.248, 0.606, 16.561], [9.885, 4.544, 17.083], [8.613, 7.369, 18.684], [8.393, 3.86, 22.785], [4.289, 6.145, 15.253], [10.147, 9.437, 20.976], [1.517, 4.999, 18.968], [1.476, 6.354, 16.302], [6.644, 4.184, 20.97], [4.872, 5.74, 17.144], [6.611, 4.56, 16.906], [4.896, 6.666, 22.729], [3.144, 6.714, 20.776], [10.156, 6.716, 20.776], [4.958, 9.242, 19.188], [8.394, 5.299, 21.258], [2.846, 1.1, 15.681], [3.142, 4.187, 20.974], [8.395, 0.049, 21.262], [4.897, 9.108, 22.787], [8.394, 9.109, 22.788], [1.397, 9.113, 22.792], [3.44, 3.482, 18.839], [8.961, 8.4, 15.29], [2.414, 4.685, 14.061], [6.401, 1.93, 19.298], [3.773, 0.017, 16.283], [4.456, 9.131, 15.46], [8.604, 4.689, 19.195], [7.575, 1.89, 15.673], [8.225, 9.9, 19.162], [6.955, 3.596, 11.834], [3.029, 2.832, 14.663], [5.983, 5.606, 11.774], [1.365, 9.196, 15.039], [1.742, 6.338, 17.901], [4.647, 5.422, 12.634], [9.684, 4.308, 14.082], [5.832, 0.27, 13.952], [4.277, 6.804, 9.975]]}, "run_times": ["melt and quench of 2 cells with the learned potential PET-MAD, 64 runs (161 atoms): 4,097 to 6,039 s each on 4 vCPUs (AMD EPYC).", "r²SCAN relaxation, 128 runs (161 atoms): 120 to 942 s each on 16 vCPUs (AMD EPYC, Intel Xeon).", "HSE06 single point, 4 runs (161 atoms): 430 to 622 s each on 16 vCPUs (AMD EPYC)."]}